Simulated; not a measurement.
{"formula": "C20H19F", "space_group": "P-1", "property": "effective masses", "method": {"name": "r²SCAN+rVV10 without spin–orbit coupling or phonons, as the bare bands' conductivity masses, averaged over each edge's carriers at 300 K", "program": "The DFT code and BoltzTraP2 26.3.1"}, "notes": ["A carrier's mass is the harmonic mean over directions.", "The distance to the next band is the least at one k-point, among the states within 0.1 eV of the edge.", "Coordinates of k are in the reciprocal axes of the conventional cell.", "The remaining notes are on the crystal's structure and ground state.", "In a crystal of molecules, the gap in r²SCAN+rVV10 was typically 35 to 45% narrower than by G₀W₀ in our tests."], "caution": "Some of these results are doubtful; see the notes after them.", "values": {"electron_mass_mₑ": 2.2, "electron_masses_by_direction_mₑ": {"at 15° from [111]": 1.4, "along a": 1.8, "at 14° from [01−1]": 17}, "electron_density_of_states_mass_mₑ": 3.7, "effective_density_of_conduction_states_at_300_K_per_cm3": 1.8e+20, "conduction_bottom_at": "near k = (−0.03, 0.23, 0.21)", "distance_to_the_next_conduction_band_eV": 0.24, "hole_mass_mₑ": 9.9, "hole_masses_by_direction_mₑ": {"at 18° from [101]": 4.5, "at 18° from b": 18, "at 23° from [1−1−1]": 37}, "hole_density_of_states_mass_mₑ": 10, "effective_density_of_valence_states_at_300_K_per_cm3": 8.1e+20, "valence_top_at": "near k = (−0.22, 0.33, 0.39)", "distance_to_the_next_valence_band_eV": 0.02}, "structure": {"cell": {"a": 7.454, "b": 9.104, "c": 10.884, "alpha": 97.56, "beta": 110.26, "gamma": 93.31}, "sites": [["C", "2i", 0.0427, 0.2945, 0.4587], ["C", "2i", 0.046, 0.1912, 0.354], ["C", "2i", 0.0898, 0.934, 0.6969], ["C", "2i", 0.0933, 0.0402, 0.8157], ["C", "2i", 0.0966, 0.7279, 0.4852], ["C", "2i", 0.1233, 0.3177, 0.8761], ["C", "2i", 0.1809, 0.1939, 0.8178], ["C", "2i", 0.1991, 0.4613, 0.8849], ["C", "2i", 0.2019, 0.9815, 0.9449], ["C", "2i", 0.2323, 0.9553, 0.6426], ["C", "2i", 0.2324, 0.8519, 0.5354], ["C", "2i", 0.3251, 0.2183, 0.7648], ["C", "2i", 0.3405, 0.4862, 0.8306], ["C", "2i", 0.3825, 0.0834, 0.7028], ["C", "2i", 0.4028, 0.3655, 0.7681], ["C", "2i", 0.4167, 0.6465, 0.8413], ["C", "2i", 0.4193, 0.3333, 0.21], ["C", "2i", 0.4373, 0.9294, 0.2941], ["C", "2i", 0.4579, 0.4455, 0.3348], ["C", "2i", 0.4584, 0.6027, 0.3014], ["H", "2i", 0.0546, 0.9531, 0.1887], ["H", "2i", 0.0968, 0.6493, 0.4011], ["H", "2i", 0.1489, 0.3915, 0.4983], ["H", "2i", 0.1536, 0.2079, 0.3093], ["H", "2i", 0.1338, 0.8724, 0.9457], ["H", "2i", 0.1494, 0.5533, 0.9336], ["H", "2i", 0.2027, 0.0582, 0.0312], ["H", "2i", 0.2969, 0.7036, 0.7851], ["H", "2i", 0.2825, 0.3503, 0.1357], ["H", "2i", 0.3506, 0.9703, 0.9536], ["H", "2i", 0.3391, 0.8703, 0.4904], ["H", "2i", 0.3112, 0.6162, 0.2386], ["H", "2i", 0.3217, 0.8408, 0.2454], ["H", "2i", 0.3489, 0.4277, 0.3791], ["H", "2i", 0.4008, 0.0321, 0.3374], ["H", "2i", 0.4059, 0.2188, 0.2285], ["H", "2i", 0.4033, 0.5685, 0.5913], ["H", "2i", 0.4602, 0.6999, 0.9451], ["H", "2i", 0.4935, 0.6855, 0.3911], ["F", "2i", 0.0158, 0.7046, 0.0713]], "relaxed_in": "r²SCAN+rVV10", "starting_structure": "a measured one from the Crystallography Open Database"}, "ground_state": {"method": "r²SCAN+rVV10", "program": "dft", "energy_above_hull_meV_per_atom": 137, "magnetic_order": "none"}, "notes_on_the_results": {"notes": ["The remaining notes are on the crystal's structure and ground state.", "Its volume ends 8% smaller than in the measured structure from which it began. The calculation leaves out thermal and zero-point expansion."], "on_the_method": {"known_error": "We have no test on crystals of molecules or on bands as narrow as its holes', whose masses depend strongly on the functional, and whose real carriers often hop as small polarons."}}, "run_times": {"this_property": ["r²SCAN+rVV10 single point with band energies, 6 runs (80 atoms, 18 k-points): from 8 s (bands at 2 k-points) to 98 s (bands at 320 k-points) on 16 vCPUs, summing to 4.6 min.", "BoltzTraP2, band interpolation and Boltzmann transport (80 atoms, 6 bands, 494 irreducible k-points): 4 s on 4 vCPUs (Intel Xeon).", "Together these used 74 vCPU-minutes."]}}